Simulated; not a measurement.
{"formula": "Li8Nb2O9", "space_group": "P-1", "property": "point defect", "of": {"defect": "N on O's site", "site": ["O", "2i", 0.1034, 0.3764, 0.6574]}, "method": {"name": "r²SCAN supercell at one k-point, searched from several starting structures in PBEsol, relaxed in VASP, given its energies by single points in our DFT code, corrected for its size, and set against HSE06's band edges", "program": "VASP 6.6.1 for the supercells' structures, with our DFT code for their energies, our DFT code for the band edges and the permittivity, and pydefect 0.10.1 for the correction", "known_error": "Twenty-four acceptors' levels were 0.26 eV from measured ones on average, and mostly too deep; formation energies were 0.5 eV off for Schottky and Frenkel pairs, nearly all in halides, and a like calculation of neutral oxygen vacancies was 0.8 eV off. All those tests but the oxygen vacancies' had VASP's energies for the supercells, and not our DFT code's. The cells weren't relaxed again in our DFT code, which would usually change the energies only slightly. A capture's relaxation and emission peak are more sensitive to that."}, "notes": ["Charges from +3 to −1 were calculated, in a supercell of 152 atoms whose images lie 8.8 Å apart. There, at one mean-value k-point, away from Γ, VASP relaxed 21 defect structures with PBEsol, and then, with r²SCAN, the best at each charge that the defect held. A relaxation stops, often at its first step in the second functional, once it is predicted to gain under 4 meV more in the first or 8 meV in the second, and that gain is counted. One that runs out of steps may have up to 50 meV left. The size correction (after Kumagai and Oba) uses a static permittivity of 18 to 21 by axis. Of three sites it is on the one that is lowest at a charge of −1, by 0.20 and 0.43 eV in PBEsol. Its other charges were started only there, and on another site its levels may differ. Of the 18 sites that O has, only three were calculated.", "The remaining notes are on the crystal's structure and ground state.", "In a wide-gap oxide of Ti, V, Nb, Ta, Mo or W, the gap in r²SCAN is typically 0 to 15% below the measured edge of absorption, by our tests."], "caution": "Some of these results are doubtful; see the notes after them.", "values": {"host_band_gap_eV": 4.94, "stable_charges": null, "transition_levels": [{"charges": "+3/+2", "above_valence_band_eV": null, "below_conduction_band_eV": null}, {"charges": "+2/0", "above_valence_band_eV": null, "below_conduction_band_eV": null}, {"charges": "0/-1", "above_valence_band_eV": 2.04, "below_conduction_band_eV": 2.9}], "formation_energy_with_fermi_level_at_valence_band_top_eV": {"+3": null, "+2": null, "+1": null, "0": 2.26, "-1": 4.3}, "formation_energy_with_fermi_level_in_mid_gap_eV": 1.83, "growth_for_these_energies": {"favours_the_defect": "most", "chemical_potentials_from_elements_at_0_K_eV": {"N": -1.03, "O": -4.14}, "in_equilibrium_with": ["N₂ gas at 1000 K and 1 bar", "solid Li₂O from the Materials Project", "solid LiNb₃N₄ from our own calculations"]}, "unpaired_electrons": {"+3": null, "+2": null, "0": 1, "-1": 0}, "capture_of_a_carrier": {"charge_before": 0, "captures": "electron", "zero_phonon_line_eV": 2.9, "relaxation_energy_eV": 1.3, "mean_phonon_energy_meV": 67, "huang_rhys_factor": 19.4, "classical_barrier_to_nonradiative_capture_eV": 0.5, "emission_peak_if_radiative_eV": 1.61, "emission_width_at_300_K_eV": 0.75}}, "structure": {"cell": {"a": 5.845, "b": 8.763, "c": 15.144, "alpha": 87.15, "beta": 79.16, "gamma": 70.65}, "sites": [["Li", "2i", 0.0216, 0.1257, 0.0429], ["Li", "2i", 0.0672, 0.6216, 0.462], ["Li", "2i", 0.0913, 0.8776, 0.7368], ["Li", "2i", 0.0957, 0.4083, 0.1429], ["Li", "2i", 0.1705, 0.6239, 0.2383], ["Li", "2i", 0.1751, 0.8702, 0.5372], ["Li", "2i", 0.2056, 0.3732, 0.9605], ["Li", "2i", 0.2445, 0.909, 0.3459], ["Li", "2i", 0.2856, 0.6274, 0.0498], ["Li", "2i", 0.2897, 0.3758, 0.7625], ["Li", "2i", 0.3297, 0.1289, 0.4456], ["Li", "2i", 0.3684, 0.8394, 0.1599], ["Li", "2i", 0.416, 0.3789, 0.5235], ["Li", "2i", 0.4395, 0.8771, 0.9781], ["Li", "2i", 0.4496, 0.1246, 0.261], ["Li", "2i", 0.4741, 0.6589, 0.6483], ["Nb", "2i", 0.0065, 0.3735, 0.3498], ["Nb", "2i", 0.1413, 0.1245, 0.8565], ["Nb", "2i", 0.2426, 0.1274, 0.6385], ["Nb", "2i", 0.3924, 0.6237, 0.8553], ["O", "2i", 0.0229, 0.3555, 0.8567], ["O", "2i", 0.0367, 0.1369, 0.5546], ["O", "2i", 0.0422, 0.8739, 0.2523], ["O", "2i", 0.1005, 0.6342, 0.9404], ["O", "2i", 0.1034, 0.3764, 0.6574], ["O", "2i", 0.1302, 0.1431, 0.3436], ["O", "2i", 0.1462, 0.8877, 0.0629], ["O", "2i", 0.193, 0.6235, 0.7494], ["O", "2i", 0.2053, 0.3842, 0.4365], ["O", "2i", 0.2638, 0.8731, 0.8429], ["O", "2i", 0.2775, 0.6142, 0.5593], ["O", "2i", 0.3094, 0.3725, 0.2471], ["O", "2i", 0.3401, 0.113, 0.9437], ["O", "2i", 0.359, 0.8961, 0.643], ["O", "2i", 0.4217, 0.364, 0.0563], ["O", "2i", 0.4238, 0.1251, 0.7506], ["O", "2i", 0.4747, 0.8575, 0.441], ["O", "2i", 0.4882, 0.6059, 0.1558]], "relaxed_in": "r²SCAN", "starting_structure": "a calculated one from the Materials Project"}, "ground_state": {"method": "r²SCAN", "program": "our DFT code", "energy_above_hull_meV_per_atom": 0, "magnetic_order": "none"}, "notes_on_the_results": {"notes": ["Aligned by the mean electrostatic potential, HSE06's valence-band top lies 0.77 eV below r²SCAN's, and its conduction-band bottom 0.33 eV above r²SCAN's, whose gap is 3.84 eV with the supercell's settings. Unless it is said below, a deep level stays put while those edges move, so its depth changes by that edge's shift.", "The formation energies and levels are from single points in our DFT code with r²SCAN, at the same k-point, on the structures that VASP relaxed: the perfect cell's and the defect's at charges of +3, +2, +1, 0 and −1. The elements' energies are our DFT code's too, as the chemical potentials are. The structures, the spins, the orbitals that decide which states count and the relaxation that follows a capture are VASP's. So are r²SCAN's own gap and band edges above, and the energy by which the perfect crystal traps a carrier, which therefore compares only roughly with the energies here.", "At a charge of −1, it has 2 Nb at 2.00 Å and 4 Li at 2.06 to 2.37 Å, where O had 4 Li at 2.03 to 2.47 Å and 2 Nb at 2.07 Å. At a charge of 0, with one unpaired electron and 59% of the atoms' spin on one N, it has 2 Nb at 2.10 Å and 4 Li at 2.10 to 2.46 Å, where O had 4 Li at 2.03 to 2.47 Å and 2 Nb at 2.07 Å. At a charge of +2, with one unpaired electron and 82% of the atoms' spin on one N and one O, it has 1 O at 1.37 Å, 2 Li at 2.12 to 2.55 Å and 2 Nb at 2.20 to 2.25 Å, where O had 4 Li at 2.03 to 2.47 Å and 2 Nb at 2.07 Å (of which 2 Li are now 2.39 to 2.43 Å away), and lies 0.3 Å off the site, and one O atom has moved 1.4 Å towards the defect's site. At a charge of +3, with two unpaired electrons and 83% of the atoms' spin on one N and one O, it has 1 O at 1.28 Å and 2 Li at 2.17 to 2.35 Å, where O had 4 Li at 2.03 to 2.47 Å and 2 Nb at 2.07 Å (of which 2 Li are now 2.55 to 2.86 Å away and 2 Nb are now 2.36 to 2.41 Å away), and lies 0.7 Å off the site, and one O atom has moved 1.3 Å towards the defect's site.", "At a charge of 0 the defect can capture an electron from the conduction-band bottom, which frees 2.90 eV. The atoms then move, by 2.0 amu^½ Å in mass-weighted distance, and give 1.30 eV to phonons, so the emission peaks at 1.61 eV. Of that relaxation, 0.36 eV is the correction for the cell's size, mostly for the ions' polarisation beyond it. The motion and its forces are only those within the cell. By the forces that set off that motion, the phonons' mean energy is 67 meV, and so the Huang–Rhys factor is 19. That makes the band 0.69 eV wide at half its height in the cold, and 0.75 eV at 300 K. The two states' parabolas cross 0.50 eV up, which is the classical barrier to capture without light. Any error in HSE06's gap passes into these energies. Stiff modes rule the phonons' mean energy, so the Huang–Rhys factor is a lower bound. The electron is taken from its band's edge, though by this method it first traps itself in this crystal, by 0.41 eV, which would lower the zero-phonon line by as much. In our tests in GaN, this method's emission peaks were 0.15 to 0.9 eV too low.", "N₂ and O₂ are taken as no richer than at 1000 K and 1 bar, and all else is at 0 K. With the Fermi level near enough to the valence-band top, or less than 0.64 eV below the conduction-band bottom, its energy is below zero, so it would form until it had pushed the Fermi level back.", "No charge more positive than +3 was calculated, though it may reach one, so a level may be missing, and the formation energy too high. Each charge's spin was chosen at a k-point that splits degenerate levels, and in PBEsol unless another came close there, so a higher one may be the true one. Only the nearest neighbours are listed, so longer bonds may be left out. In such a compound of Nb, HSE06's gap may be too wide as well as too narrow, and the levels' depths err with it. The edges' error also passes into the formation energies of charged states, and of those with a shallow or localised carrier.", "With two or more holes, this defect may have a lower structure than the search found, since the atoms around it can then bond or move in more ways than were tried. So the values that this is likeliest to change aren't given, and the others are for the structures that were found."]}, "run_times": {"this_property": ["Our DFT code, r²SCAN single point (76 atoms, 16 k-points): 25 s on 4 vCPUs (Intel Xeon 6975P-C).", "Our DFT code, HSE06 single point with band energies (76 atoms, 12 k-points, bands at 3 k-points): 5.0 min on 32 vCPUs (Intel Xeon).", "Our DFT code, r²SCAN single point with band energies (76 atoms, 30 k-points, bands at 4 k-points): 11 s on 16 vCPUs (AMD EPYC).", "Our DFT code, r²SCAN DFPT Γ-point phonons, permittivity and Born charges with their ground state (76 atoms, 16 k-points, further k-points of its own for the field's response): 13 s on one H100 GPU.", "pydefect, finite-size charge corrections, 25 runs: 2 to 4 s each on 4 vCPUs, summing to 77 s.", "Our DFT code, r²SCAN single point, 6 runs (152 atoms, 1 k-point): from 37 s to 1.9 min (spin-polarised) on 4 vCPUs (Intel Xeon), summing to 8.3 min.", "Its runs, timed or not, include those on the perfect crystal, and any on an element, but not those behind its hull of competing phases."]}}